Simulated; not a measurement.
{"formula": "Cs3OsF7", "space_group": "P4/mbm", "property": "a calculation that gave no result", "of": {"calculation": "magnetocrystalline anisotropy", "settings": {"functional": "r2SCAN", "self-consistent": false}}, "method": {"name": "magnetocrystalline anisotropy, for the crystal as relaxed in r²SCAN", "program": "dft"}, "notes": ["The remaining notes are on the crystal's structure and ground state.", "The magnetic orders were compared without spin–orbit coupling, which is strong on Os, and can change which is lowest.", "r²SCAN can choose the wrong magnetic order, or give one to a crystal that really has none."], "caution": "The crystal's structure or ground state is in some doubt; see the notes after the results.", "structure": {"cell": {"a": 8.517, "c": 6.265}, "sites": [["Cs", "2a", 0, 0, 0], ["Cs", "4h", 0.189, 0.689, 0.5], ["Os", "2d", 0, 0.5, 0], ["F", "2b", 0, 0, 0.5], ["F", "4g", 0.1636, 0.6636, 0], ["F", "8k", 0.3856, 0.8856, 0.218]], "relaxed_in": "r²SCAN", "starting_structure": "a calculated one from the Alexandria database"}, "ground_state": {"method": "r²SCAN", "program": "dft", "energy_above_hull_meV_per_atom": 0, "magnetic_order": "ferromagnetic", "kind_of_order_is_decided_in_this_method": false}, "notes_on_the_results": {"notes": ["The anisotropy is not settled, since the spins' response to spin–orbit coupling could not be solved in second variation. Self-consistent runs, which don't need that response, weren't made.", "The remaining notes are on the crystal's structure and ground state.", "The magnetic order is undecided, since the lowest states are too close to rank with confidence.", "The gap depends on the order: in r²SCAN and on the same k-points, another state, with opposed spins and no net moment, has a gap that is 0.06 eV wider.", "Without a U, the gap in r²SCAN of a compound with moments on an open d shell can be several times too narrow.", "By the formula's charges, its Os has four 5d electrons, and in an octahedron spin–orbit coupling usually leaves such an ion with no moment (J = 0). So the real crystal may well have no moments on Os, and no order of them. In our tests K₂OsBr₆ and Ba₂YIrO₆ kept their moments even with the coupling, though both are really non-magnetic (Warzanowski et al., doi:10.1103/PhysRevB.108.125120, 2023; and Hammerath et al., arXiv:1707.06027, 2017)."]}, "run_times": {"this_calculation": ["r²SCAN single point with force-theorem magnetic anisotropy, stopped by an error (22 atoms, 54 k-points, spin-polarised): 68 s on 16 vCPUs (Intel Xeon).", "r²SCAN single point (22 atoms, 54 k-points, spin-polarised): 1.7 min on 4 vCPUs (Intel Xeon).", "pymatgen, Ewald sums of magnetic dipoles: 1 s on 4 vCPUs (AMD EPYC).", "Together these used 25 vCPU-minutes."]}}